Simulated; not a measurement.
{"formula": "CsReO2Cl4", "space_group": "P2_1/c", "property": "Bader charges", "method": {"name": "r²SCAN, with Bader's analysis of the density", "program": "our DFT code", "known_error": "In our tests on over 100 crystals, our DFT code's and VASP's mean charges of an element differed by 0.01 e in the median, and by about 0.3 e at most, in perchlorates, where our DFT code's match a calculation with all the electrons."}, "notes": ["Sites are numbered by element in the order of the structure's list, and are given only where an element's atoms differ by 0.05 e or more.", "A Bader charge is not an oxidation state: in a salt it's usually smaller, and in an alloy it also counts how the atoms share the space.", "Our own script averages the atoms' charges, and gives any maximum of the density on a bond between two like atoms of a non-metal or metalloid to those atoms.", "The values leave out spin–orbit coupling.", "The remaining notes are on the crystal's structure and ground state.", "The gap of a halide in r²SCAN is typically 25 to 35% too narrow, by our tests."], "caution": "The crystal's structure or ground state is in some doubt; see the notes after the results.", "values": {"mean_charges_e": {"Cs": 0.9, "Re": 2.66, "O": -0.7, "Cl": -0.54}, "charges_of_unlike_sites_e": {"Cl1": -0.63, "Cl2": -0.44, "Cl3": -0.62, "Cl4": -0.46}, "mean_basin_volumes_Å3": {"Cs": 38.0, "Re": 10.6, "O": 18.1, "Cl": 30.7}}, "structure": {"cell": {"a": 6.742, "b": 10.519, "c": 11.924, "beta": 90.5}, "sites": [["Cs", "4e", 0.1854, 0.1132, 0.1501], ["Re", "4e", 0.3169, 0.6898, 0.053], ["O", "4e", 0.2749, 0.5704, 0.145], ["O", "4e", 0.4659, 0.1497, 0.5079], ["Cl", "4e", 0.0013, 0.7108, 0.6184], ["Cl", "4e", 0.1201, 0.6049, 0.9122], ["Cl", "4e", 0.3153, 0.6145, 0.4347], ["Cl", "4e", 0.4676, 0.6802, 0.6864]], "relaxed_in": "r²SCAN", "starting_structure": "a measured one from the Crystallography Open Database"}, "ground_state": {"method": "r²SCAN", "program": "our DFT code", "energy_above_hull_meV_per_atom": 0, "magnetic_order": "none"}, "notes_on_the_results": {"notes": ["The remaining notes are on the crystal's structure and ground state.", "Its volume ends 6% larger than in the measured structure from which it began, which is beyond the usual error."]}, "run_times": {"this_property": ["Our DFT code, r²SCAN single point with Bader charges (32 atoms, 54 k-points): 29 s on 16 vCPUs (AMD EPYC)."]}}